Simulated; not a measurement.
{"formula": "La3AgSiS7", "space_group": "P6_3", "property": "point defect", "of": {"defect": "Sr on Ag's site"}, "method": {"name": "HSE06 supercell at one k-point, with the atoms held where r²SCAN left them after a search in PBEsol, and corrected for its size", "program": "VASP 6.6.1, with our DFT code for the band gap and the permittivities, and pydefect 0.10.1 for the correction"}, "notes": ["Charges from +1 to −1 were calculated, in a supercell of 48 atoms whose images lie 10.5 Å apart. There, at one mean-value k-point, away from Γ, VASP relaxed ten defect structures with PBEsol, and then, with r²SCAN, the best at each charge that the defect held. A relaxation stops, often at its first step in the second functional, once it is predicted to gain under 4 meV more in the first or 8 meV in the second, and that gain is counted. One that runs out of steps may have up to 50 meV left. The size correction (after Kumagai and Oba) uses a static permittivity of 14.9 to 15.6 by axis.", "Only the nearest neighbours are listed, so longer bonds may be left out.", "The remaining notes are on the crystal's structure and ground state.", "r²SCAN puts Cu's and Ag's filled d levels too high, so such a compound's gap is typically 0.6 to 1.1 eV too narrow, and can close."], "caution": "Some of these results are doubtful; see the notes after them.", "structure": {"cell": {"a": 10.497, "c": 5.817}, "sites": [["Ag", "2a", 0, 0, 0], ["La", "6c", 0.121, 0.3596, 0.0363], ["Si", "2b", "1/3", "2/3", 0.6251], ["S", "2b", "1/3", "2/3", 0.2638], ["S", "6c", 0.0868, 0.2637, 0.5243], ["S", "6c", 0.1194, 0.5935, 0.7659]], "relaxed_in": "r²SCAN", "starting_structure": "a measured one from the Crystallography Open Database"}, "values": {"host_band_gap_eV": 2.8, "stable_charges": [1, 0], "transition_levels": [{"charges": "+1/0", "above_valence_band_eV": 2.74, "below_conduction_band_eV": 0.06, "kind": "shallow donor"}]}, "ground_state": {"method": "r²SCAN", "program": "our DFT code", "energy_above_hull_meV_per_atom": 0, "magnetic_order": "none"}, "notes_on_the_results": {"notes": ["VASP then ran HSE06 on two of the defect's structures and on the perfect cell, with the atoms held. Those are the states that were stable in r²SCAN or might become so, and the hybrid hasn't tested any other charge. The valence-band top is the perfect cell's highest level, moved by r²SCAN's step from its k-point to the true top, and the gap of 2.8 eV is HSE06's by our DFT code.", "As the Fermi level rises through the gap, the defect's charge goes from +1 to 0. (+1/0) is shallow: no deeper state of its electron was found, and a hydrogen-like model with a calculated band mass of 1.1 free-electron masses binds it by roughly 0.062 eV. No negative state was found to be stable in the gap.", "Counting from the valence-band top, the study from r²SCAN's energies, in the same gap, has (+1/0) shallow, about 0.062 eV from the conduction-band bottom by a hydrogen-like model.", "At a charge of +1, it has 6 S at 2.75 to 2.96 Å and 1 Ag at 2.90 Å, where Ag had 3 S at 2.45 Å and 2 Ag at 2.91 Å (of which 1 Ag is now 3.37 Å away), and lies 1.0 Å off the site, and one Ag atom has moved 1.0 Å away from the defect's site.", "In HSE06 some of the charge is in a band at a charge of 0, so that state is left out.", "Much of the conduction-band bottom lies on La, whose 4f levels r²SCAN misplaces, so the defect's levels are less sure than usual. At a charge of −1 the extra electrons spread widely from each of the search's usual starting structures that settled in PBEsol, whose conduction band lies too low. So four distorted starting structures were relaxed again at a k-point where that band lies 0.40 eV higher. None gave a settled structure with those electrons localised in the gap. A DX centre isn't ruled out.", "These further numbers aren't settled. A state at a charge of 0 isn't counted, since some of the charge is in a band. If it is counted, then by HSE06's own states, at +1 and 0, (+1/0) lies 0.09 eV inside the conduction band. The energy of so spread an electron depends on the cell. At its one k-point, the perfect crystal's lowest empty level lies 0.30 eV above the conduction-band bottom, and the electron gains up to 0.12 eV by exchange with itself.", "A shallow level's depth isn't the hybrid's own, since the model takes its mass and permittivity from the study in r²SCAN. HSE06 often makes so wide a gap too narrow, by a few tenths of an eV or, in the widest, by over 2 eV, so levels may lie further from one edge or both than is given, and one just inside the true gap may be missed."], "on_the_method": {"known_error": "Twenty donors' levels were 0.13 eV from measured ones on average, but the eight deeper than 0.1 eV were 0.3 off and the worst 1.2."}}, "run_times": {"this_property": ["Our DFT code, r²SCAN single point (24 atoms, 36 k-points): 22 s on 4 vCPUs (AMD EPYC).", "Our DFT code, HSE06 single point with band energies (24 atoms, 36 k-points, bands at 2 k-points): 3.0 min on 32 vCPUs (AMD EPYC).", "Our DFT code, r²SCAN single point with band energies (24 atoms, 45 k-points, bands at 4 k-points): 31 s on 4 vCPUs (AMD EPYC).", "Our DFT code, r²SCAN DFPT Γ-point phonons, permittivity and Born charges with their ground state (24 atoms, 45 k-points, further k-points of its own for the field's response): 2.6 min on 16 vCPUs (AMD EPYC).", "pydefect, finite-size charge corrections, 11 runs: 2 to 3 s each on 4 vCPUs, summing to 24 s.", "Its runs, timed or not, include those on the perfect crystal, and the semilocal search for the defect's structures."]}}